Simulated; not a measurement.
{"formula": "BaFe2(PO4)2", "space_group": "P1", "property": "Bader charges", "method": {"name": "r²SCAN+U (U = 2.5 eV on Fe), with Bader's analysis of the density", "program": "our DFT code", "known_error": "In our tests on over 100 crystals, our DFT code's and VASP's mean charges of an element differed by 0.01 e in the median, and by about 0.3 e at most, in perchlorates, where our DFT code's match a calculation with all the electrons."}, "notes": ["A Bader charge is not an oxidation state: in a salt it's usually smaller, and in an alloy it also counts how the atoms share the space.", "Our own script averages the atoms' charges, and gives any maximum of the density on a bond between two like atoms of a non-metal or metalloid to those atoms.", "The remaining notes are on the crystal's structure and ground state.", "In our tests on oxides, the gap in r²SCAN with a U missed measured ones by 0.5 eV on average, and was about as often too wide as too narrow.", "r²SCAN+U can choose the wrong magnetic order, or give one to a crystal that really has none.", "With a U, an order of the d orbitals can distort a crystal far more than it really does."], "values": {"mean_charges_e": {"Ba": 1.71, "Fe": 1.51, "P": 3.86, "O": -1.56}, "mean_basin_volumes_Å3": {"Ba": 24.4, "Fe": 9.0, "P": 2.8, "O": 14.2}}, "structure": {"cell": {"a": 4.882, "b": 4.887, "c": 8.27, "alpha": 73.25, "beta": 73.7, "gamma": 60.16}, "sites": [["Ba", "1a", 0, 0, 0], ["Fe", "1a", 0.1736, 0.1595, 0.4894], ["Fe", "1a", 0.8272, 0.8335, 0.5102], ["P", "1a", 0.4178, 0.4208, 0.7272], ["P", "1a", 0.5768, 0.5699, 0.2721], ["O", "1a", 0.1421, 0.4267, 0.6648], ["O", "1a", 0.2464, 0.8391, 0.335], ["O", "1a", 0.3631, 0.3589, 0.9209], ["O", "1a", 0.4231, 0.7505, 0.6581], ["O", "1a", 0.5653, 0.2433, 0.3321], ["O", "1a", 0.6503, 0.6386, 0.0785], ["O", "1a", 0.7421, 0.147, 0.6606], ["O", "1a", 0.8448, 0.5562, 0.3472]], "relaxed_in": "r²SCAN+U (U = 2.5 eV on Fe)", "starting_structure": "a calculated one from the Materials Project"}, "ground_state": {"method": "r²SCAN+U", "program": "our DFT code", "energy_above_hull_meV_per_atom": 0, "magnetic_order": "antiferromagnetic"}, "notes_on_the_results": {"notes": ["The remaining notes are on the crystal's structure and ground state.", "The crystal's relaxation began in space group R-3 with 13 atoms in the primitive cell, and didn't keep that symmetry."]}, "run_times": {"this_property": ["Our DFT code, r²SCAN+U single point with Bader charges (26 atoms, 128 k-points, spin-polarised): 77 s on 16 vCPUs (AMD EPYC)."]}}